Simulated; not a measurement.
{"formula": "C16H18AuCl2NO2", "space_group": "P-1", "property": "electric field gradients and quadrupole couplings", "method": {"name": "r²SCAN+rVV10", "program": "dft", "known_error": "These runs use's own PAW data, which differ from the ground state's."}, "notes": ["The gradients are for atoms at rest. Vzz is the tensor's principal value of largest size. A coupling is the size of eQVzz/h, for the isotope's tabulated quadrupole moment Q (Stone, IAEA, INDC(NDS)-0833, 2021). A site's number counts its element's sites in the structure's order.", "Spin–orbit coupling is left out, which can move the gradients at and beside Au. In our tests it moved some heavy elements' by next to nothing, and Bi's in Bi₂Se₃ by over half.", "Our tests had no ²H, and no ¹⁴N in a molecule. Where water or a CH₃, NH₃ or NH₄ group turns, a measured coupling is an average, and can be far smaller.", "The remaining notes are on the crystal's structure and ground state.", "In a crystal of molecules, the gap in r²SCAN+rVV10 was typically 35 to 45% narrower than by G₀W₀ in our tests."], "caution": "Some of these results are doubtful; see the notes after them.", "values": {"sites": {"N": {"Vzz_1e21_V_per_m2": -4.27, "asymmetry": 0.1, "isotope": "14N", "quadrupole_coupling_size_MHz": 2.11, "highest_NQR_line_MHz": 1.63}, "H1": {"Vzz_1e21_V_per_m2": 2.66, "asymmetry": 0.07, "isotope": "2H", "quadrupole_coupling_size_MHz": 0.184, "highest_NQR_line_MHz": 0.141}, "H2": {"Vzz_1e21_V_per_m2": 2.73, "asymmetry": 0.04, "isotope": "2H", "quadrupole_coupling_size_MHz": 0.189, "highest_NQR_line_MHz": 0.143}, "H3": {"Vzz_1e21_V_per_m2": 2.72, "asymmetry": 0.03, "isotope": "2H", "quadrupole_coupling_size_MHz": 0.188, "highest_NQR_line_MHz": 0.142}, "H4": {"Vzz_1e21_V_per_m2": 2.78, "asymmetry": 0.07, "isotope": "2H", "quadrupole_coupling_size_MHz": 0.192, "highest_NQR_line_MHz": 0.148}, "H5": {"Vzz_1e21_V_per_m2": 2.65, "asymmetry": 0.03, "isotope": "2H", "quadrupole_coupling_size_MHz": 0.183, "highest_NQR_line_MHz": 0.139}, "H6": {"Vzz_1e21_V_per_m2": 2.68, "asymmetry": 0.08, "isotope": "2H", "quadrupole_coupling_size_MHz": 0.185, "highest_NQR_line_MHz": 0.143}, "H7": {"Vzz_1e21_V_per_m2": 2.73, "asymmetry": 0.03, "isotope": "2H", "quadrupole_coupling_size_MHz": 0.188, "highest_NQR_line_MHz": 0.143}, "H8": {"Vzz_1e21_V_per_m2": 2.73, "asymmetry": 0.01, "isotope": "2H", "quadrupole_coupling_size_MHz": 0.188, "highest_NQR_line_MHz": 0.142}, "H9": {"Vzz_1e21_V_per_m2": 2.78, "asymmetry": 0.0, "isotope": "2H", "quadrupole_coupling_size_MHz": 0.192, "highest_NQR_line_MHz": 0.144}, "H10": {"Vzz_1e21_V_per_m2": 2.69, "asymmetry": 0.03, "isotope": "2H", "quadrupole_coupling_size_MHz": 0.186, "highest_NQR_line_MHz": 0.141}, "H11": {"Vzz_1e21_V_per_m2": 2.48, "asymmetry": 0.04, "isotope": "2H", "quadrupole_coupling_size_MHz": 0.172, "highest_NQR_line_MHz": 0.13}, "H12": {"Vzz_1e21_V_per_m2": 2.7, "asymmetry": 0.04, "isotope": "2H", "quadrupole_coupling_size_MHz": 0.187, "highest_NQR_line_MHz": 0.142}, "H13": {"Vzz_1e21_V_per_m2": 2.67, "asymmetry": 0.09, "isotope": "2H", "quadrupole_coupling_size_MHz": 0.185, "highest_NQR_line_MHz": 0.143}, "H14": {"Vzz_1e21_V_per_m2": 2.64, "asymmetry": 0.02, "isotope": "2H", "quadrupole_coupling_size_MHz": 0.183, "highest_NQR_line_MHz": 0.138}, "H15": {"Vzz_1e21_V_per_m2": 2.78, "asymmetry": 0.08, "isotope": "2H", "quadrupole_coupling_size_MHz": 0.192, "highest_NQR_line_MHz": 0.148}, "H16": {"Vzz_1e21_V_per_m2": 2.74, "asymmetry": 0.01, "isotope": "2H", "quadrupole_coupling_size_MHz": 0.19, "highest_NQR_line_MHz": 0.143}, "H17": {"Vzz_1e21_V_per_m2": 2.78, "asymmetry": 0.08, "isotope": "2H", "quadrupole_coupling_size_MHz": 0.192, "highest_NQR_line_MHz": 0.148}, "H18": {"Vzz_1e21_V_per_m2": 2.39, "asymmetry": 0.06, "isotope": "2H", "quadrupole_coupling_size_MHz": 0.165, "highest_NQR_line_MHz": 0.126}, "Au": {"Vzz_1e21_V_per_m2": 40.7, "asymmetry": 0.4, "Vzz_axis": "at 89° to its shortest bond (to C)", "isotope": "197Au", "quadrupole_coupling_size_MHz": 538, "highest_NQR_line_MHz": 276}, "C1": {"Vzz_1e21_V_per_m2": 2.79, "asymmetry": 0.15}, "C2": {"Vzz_1e21_V_per_m2": 3.29, "asymmetry": 0.8}, "C3": {"Vzz_1e21_V_per_m2": 4.02, "asymmetry": 0.07}, "C4": {"Vzz_1e21_V_per_m2": 4.1, "asymmetry": 0.45}, "C5": {"Vzz_1e21_V_per_m2": 0.63, "asymmetry": 0.64}, "C6": {"Vzz_1e21_V_per_m2": 3.25, "asymmetry": 0.19}, "C7": {"Vzz_1e21_V_per_m2": 2.98, "asymmetry": 0.92}, "C8": {"Vzz_1e21_V_per_m2": 1.72, "asymmetry": 0.38}, "C9": {"Vzz_1e21_V_per_m2": 2.13, "asymmetry": 0.57}, "C10": {"Vzz_1e21_V_per_m2": 0.54, "asymmetry": 0.31}, "C11": {"Vzz_1e21_V_per_m2": -5.25, "asymmetry": 0.76}, "C12": {"Vzz_1e21_V_per_m2": 2.99, "asymmetry": 0.67}, "C13": {"Vzz_1e21_V_per_m2": 3.47, "asymmetry": 0.15}, "C14": {"Vzz_1e21_V_per_m2": 3.36, "asymmetry": 0.31}, "C15": {"Vzz_1e21_V_per_m2": 2.7, "asymmetry": 0.15}, "C16": {"Vzz_1e21_V_per_m2": 2.73, "asymmetry": 0.22}, "O1": {"Vzz_1e21_V_per_m2": 10.4, "asymmetry": 0.39, "isotope": "17O", "quadrupole_coupling_size_MHz": 6.42, "highest_NQR_line_MHz": 1.87}, "O2": {"Vzz_1e21_V_per_m2": -13.4, "asymmetry": 0.23, "isotope": "17O", "quadrupole_coupling_size_MHz": 8.31, "highest_NQR_line_MHz": 2.47}, "Cl1": {"Vzz_1e21_V_per_m2": 36.7, "asymmetry": 0.08, "isotope": "35Cl", "quadrupole_coupling_size_MHz": 72.5, "highest_NQR_line_MHz": 36.3}, "Cl2": {"Vzz_1e21_V_per_m2": 34.8, "asymmetry": 0.06, "isotope": "35Cl", "quadrupole_coupling_size_MHz": 68.7, "highest_NQR_line_MHz": 34.4}}}, "structure": {"cell": {"a": 6.956, "b": 10.703, "c": 12.213, "alpha": 108.48, "beta": 100.34, "gamma": 102.85}, "sites": [["N", "2i", 0.1462, 0.3645, 0.4249], ["H", "2i", 0.0019, 0.8228, 0.7115], ["H", "2i", 0.0343, 0.1958, 0.6494], ["H", "2i", 0.0556, 0.8983, 0.0351], ["H", "2i", 0.0865, 0.9433, 0.5729], ["H", "2i", 0.183, 0.9666, 0.2874], ["H", "2i", 0.218, 0.4441, 0.7209], ["H", "2i", 0.2302, 0.8205, 0.0936], ["H", "2i", 0.2317, 0.5448, 0.1302], ["H", "2i", 0.224, 0.6875, 0.2525], ["H", "2i", 0.2922, 0.9079, -0.0017], ["H", "2i", 0.2974, 0.2416, 0.0338], ["H", "2i", 0.3111, 0.9796, 0.4318], ["H", "2i", 0.3827, 0.6479, 0.766], ["H", "2i", 0.4121, 0.923, 0.3082], ["H", "2i", 0.4183, 0.1133, 0.1913], ["H", "2i", 0.4603, 0.6485, 0.2478], ["H", "2i", 0.4889, 0.8, 0.4332], ["H", "2i", 0.479, 0.697, 0.0131], ["Au", "2i", 0.223, 0.4795, 0.3173], ["C", "2i", 0.0015, 0.8346, 0.5373], ["C", "2i", 0.0428, 0.2308, 0.3849], ["C", "2i", 0.065, 0.2427, 0.5852], ["C", "2i", 0.0758, 0.7091, 0.9079], ["C", "2i", 0.1664, 0.8424, 0.016], ["C", "2i", 0.1703, 0.3819, 0.6261], ["C", "2i", 0.2107, 0.4421, 0.5437], ["C", "2i", 0.2943, 0.6051, 0.2258], ["C", "2i", 0.3224, 0.5863, 0.5739], ["C", "2i", 0.3333, 0.995, 0.3503], ["C", "2i", 0.3554, 0.2574, 0.9607], ["C", "2i", 0.3505, 0.6301, 0.4789], ["C", "2i", 0.4059, 0.6801, 0.6925], ["C", "2i", 0.4536, 0.1407, 0.3768], ["C", "2i", 0.4625, 0.7653, 0.505], ["C", "2i", 0.484, 0.185, 0.2835], ["O", "2i", 0.0999, 0.3033, 0.1588], ["O", "2i", 0.1705, 0.6234, 0.8867], ["Cl", "2i", 0.2371, 0.3685, 0.9139], ["Cl", "2i", 0.2926, 0.0913, 0.8429]], "relaxed_in": "r²SCAN+rVV10", "starting_structure": "a measured one from the Crystallography Open Database"}, "ground_state": {"method": "r²SCAN+rVV10", "program": "dft", "energy_above_hull_meV_per_atom": 226, "magnetic_order": "none"}, "notes_on_the_results": {"notes": ["By Löwdin's projections in the DFT code, Au's d orbitals hold 9.19 electrons, and dxy + dx²−y² − (dxz + dyz)/2 − dz² is −0.52, with z along the axis of Vzz. These counts move charge from anions to cations, so they compare only between sites with like neighbours, and to about 0.03 electron. A positive imbalance makes Vzz more positive, but uneven p orbitals, which aren't counted, often outweigh it.", "The gradient at Au is less sure than the known error says. Those of linear gold(I) were 11 to 38% too small, and those of square-planar gold(III) up to 1.9 mm/s off, most of all where the measured one is near zero.", "Where the asymmetry is near 1, Vzz's sign and axis say little.", "The remaining notes are on the crystal's structure and ground state.", "Its volume ends 5% smaller than in the measured structure from which it began. The calculation leaves out thermal and zero-point expansion."]}, "run_times": {"this_property": ["r²SCAN+rVV10 single point with electric field gradients (80 atoms, 60 k-points): 85 s on 4 vCPUs (Intel Xeon).", "r²SCAN+rVV10 single point (80 atoms, 60 k-points): 1.7 min on 16 vCPUs (Intel Xeon).", "Together these used 33 vCPU-minutes."]}}